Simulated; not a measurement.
{"formula": "LiAg2PO4", "space_group": "I-4", "property": "band gap", "method": {"name": "HSE06, without phonons or spin–orbit coupling, but for the values that name the coupling", "program": "dft", "known_error": "In our tests on 80 compounds of Cu or Ag, HSE06 missed the measured gap by 0.35 eV on average, and was usually too narrow."}, "notes": ["HSE06's band edges were sought on its k-mesh, at points where the ground state's bands lie at or near their edges, and where its own levels pointed to a narrower gap. So a place that symmetry doesn't fix is usually taken from those bands, and is only rough.", "Coordinates of k are in the reciprocal axes of the conventional cell."], "values": {"band_gap_eV": 2.79, "gap_type": "indirect", "valence_top_at": "near k = (0.54, 0.08, 0.03)", "conduction_bottom_at": "Γ", "least_direct_gap_eV": 3.43, "least_direct_gap_at": "Γ", "band_gap_with_spin_orbit_eV": 2.75}, "structure": {"cell": {"a": 4.894, "c": 8.171}, "sites": [["Li", "2a", 0, 0, 0], ["Ag", "2b", 0, 0, 0.5], ["Ag", "2c", 0, 0.5, 0.25], ["P", "2d", 0, 0.5, 0.75], ["O", "8g", 0.1399, 0.2832, 0.8594]], "relaxed_in": "r²SCAN", "starting_structure": "a calculated one from the Alexandria database"}, "ground_state": {"method": "r²SCAN", "program": "dft", "energy_above_hull_meV_per_atom": 10, "band_gap_eV": 1.55, "magnetic_order": "none"}, "notes_on_the_results": {"notes": ["The gap with spin–orbit coupling is HSE06's, less the 0.04 eV that the coupling takes from the gap in r²SCAN on this structure."]}, "run_times": {"this_property": ["HSE06 single point with band energies (8 atoms, 5×5×5 k-mesh, bands at 5 k-points): 14 s on 16 vCPUs (AMD EPYC).", "r²SCAN+SOC single point with band energies (8 atoms, 5×5×5 k-mesh, with a search for the band edges over many further k-points): 9 s on 16 vCPUs (AMD EPYC).", "Together these used 6.1 vCPU-minutes.", "Of these, the runs added for a study of the band edges with spin–orbit coupling (methods run: r²SCAN+SOC) used 2.4 vCPU-minutes.", "A calculation may also rest on runs that weren't added for it."]}}